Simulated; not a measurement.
{"formula": "Cs2AgPtO4", "space_group": "Amm2", "property": "relaxed structure and formation energy", "method": {"name": "r²SCAN", "program": "our DFT code", "known_error": "On oxides and halides in our tests, it missed measured formation enthalpies by 0.07 eV per atom and volumes by 1% on average. Its competing phases and elements may have used any of our builds. Put on one zero, their energies agreed within 0.13 meV per atom in nine of ten, but about one magnetic run in fifty ended in another state."}, "notes": ["A learned potential took the relaxation's first steps, and DFT finished it. No distortion of lower symmetry was looked for, except any that an order of spins or orbitals brings, so the crystal may be unstable against one.", "The values with spin–orbit coupling rest on a further run, with no atom moved and the spins started along c. All the others leave it out. In our tests on six compounds, our DFT code and VASP differed by 0.01 eV per atom on average in the coupling's effect on the formation energy.", "The hull is built from a list of measured and predicted phases of these elements, in the same method. Most of those were relaxed by a learned potential and then loosely by DFT, which in a few left the potential's cell as it was.", "In our tests the cohesive energies of 22 transition metals missed by 0.4 eV per atom on average, and a compound carries its elements' errors in proportion.", "A label such as Cs1 counts that element's sites, in the structure's order.", "The formation energy is relative to bcc Cs, fcc Ag, fcc Pt and O₂ molecules.", "Our list of phases has no other structure of this formula, so none was compared.", "Its gap is called direct or indirect in the zone of the magnetic cell, which is twice as large as the crystal's primitive cell and folds its bands.", "The magnetic orders were compared without spin–orbit coupling, which is strong on Pt, and can change which is lowest.", "r²SCAN can choose the wrong magnetic order, or give one to a crystal that really has none."], "caution": "Some of these results are doubtful; see the notes after them.", "values": {"formation_energy_eV_per_atom": -0.862, "energy_above_hull_meV_per_atom": 73, "cohesive_energy_eV_per_atom": 3.52, "band_gap_eV": 0.18, "gap_is_direct": false, "least_direct_gap_eV": 0.25, "density_g_per_cm3": 5.38, "volume_Å3_per_atom": 24.39, "magnetic_order": "antiferromagnetic", "kind_of_order_is_decided_in_this_method": true, "net_moment_μB_per_formula_unit": 0.0, "formation_energy_with_spin_orbit_eV_per_atom": -0.873, "band_gap_with_spin_orbit_eV": 0.17, "dimensions_of_bonding": 3, "is_polar": true, "nearest_neighbours_Å": {"Ag–O": 1.99, "Pt–O": 1.99, "Cs–O": 2.98}, "neighbours": {"Cs1": "6 O (2 at 2.98 and 4 at 3.18 Å)", "Cs2": "6 O (2 at 2.99 and 4 at 3.18 Å)", "Ag": "4 O at 1.99 Å [AgO₄ square, angles 81 to 101°]", "Pt": "4 O at 1.99 Å [PtO₄ square, angles 81 to 102°]", "O1": "1 Ag at 1.99 Å, 1 Pt at 1.99 Å (Ag–O–Pt 99°) and 3 Cs (1 at 2.99 and 2 at 3.18 Å)", "O2": "1 Ag at 1.99 Å, 1 Pt at 1.99 Å (Ag–O–Pt 99°) and 3 Cs (1 at 2.98 and 2 at 3.18 Å)"}, "shortest_distances_of_other_pairs_Å": {"Ag–Pt": 3.02, "Cs–Ag": 3.55, "Cs–Pt": 3.55}, "lowest_mixture_of_other_formulas": [{"formula": "Cs3PtO4", "space_group": "I4/mmm", "share_of_atoms": 0.429, "formation_energy_eV_per_atom": -1.209, "structure_is_from": "Alexandria"}, {"formula": "CsPtO3", "space_group": "P6_3/mmc", "share_of_atoms": 0.357, "formation_energy_eV_per_atom": -0.961, "structure_is_from": "Alexandria"}, {"formula": "Ag3O", "space_group": "P-31m", "share_of_atoms": 0.143, "formation_energy_eV_per_atom": -0.128, "structure_is_from": "the Materials Project"}, {"formula": "CsAgO2", "space_group": "Cmcm", "share_of_atoms": 0.071, "formation_energy_eV_per_atom": -0.765, "structure_is_from": "the Materials Project"}], "energy_above_that_mixture_meV_per_atom": 73}, "structure": {"cell": {"a": 6.047, "b": 5.171, "c": 12.482}, "sites": [["Cs", "2a", 0, 0, 0], ["Cs", "2b", 0.5, 0, 0.3836], ["Ag", "2a", 0, 0, 0.6943], ["Pt", "2b", 0.5, 0, 0.6892], ["O", "4c", 0.2454, 0, 0.5885], ["O", "4c", 0.2541, 0, 0.7956]], "relaxed_in": "r²SCAN", "before_relaxation": {"source": "a calculated one from the Open Quantum Materials Database", "space_group": "Amm2", "cell": {"a": 6.086, "b": 5.124, "c": 12.19}, "sites": [["Cs", "2a", 0, 0, 0], ["Cs", "2b", 0.5, 0, 0.3801], ["Ag", "2a", 0, 0, 0.6929], ["Pt", "2b", 0.5, 0, 0.686], ["O", "4c", 0.2449, 0, 0.5818], ["O", "4c", 0.2567, 0, 0.798]]}}, "notes_on_the_results": {"notes": ["Through its 4 O, Ag shares edges with 2 Pt. Through its 4 O, Pt shares edges with 2 Ag. That count leaves out Cs.", "Spin–orbit coupling changes the gap by at most a third, and on average narrows the direct gaps by under a third of the least one, so the bands are taken not to be inverted by it.", "Without a U, the gap in r²SCAN of a compound with moments on an open d shell can be several times too narrow."]}, "run_times": {"relaxation_and_ground_state": ["The learned potential PET-MAD, first guess at the structure, which DFT may not use (8 atoms): 15 s on 4 vCPUs (AMD EPYC).", "Our DFT code, r²SCAN single point, 8 runs: from 9 s (8 atoms, 96 k-points, light settings) to 33 s (16 atoms, 48 k-points, spin-polarised, light settings) on 4 vCPUs (Intel Xeon), summing to 2.8 min.", "Our DFT code, r²SCAN single point, 6 runs (spin-polarised): from 9 s (16 atoms, 48 k-points, light settings) to 29 s (16 atoms, 320 k-points) on 16 vCPUs, summing to 2.0 min.", "Our DFT code, r²SCAN relaxation, 2 runs (spin-polarised): 19 s (16 atoms, 48 k-points, 4 steps) and 22 s (8 atoms, 216 k-points, 5 steps) on 16 vCPUs (Intel Xeon).", "Our DFT code, r²SCAN single point with band energies, 3 runs (16 atoms, spin-polarised): from 23 s (45 k-points, bands at 11 k-points) to 68 s (320 k-points, bands at 82 k-points) on 16 vCPUs (Intel Xeon), summing to 2.1 min.", "Our DFT code, r²SCAN+SOC single point with band energies, 2 runs (16 atoms, 45 k-points): 23 s (with a search for the band edges over many further k-points) and 34 s (bands at 11 k-points) on 16 vCPUs (Intel Xeon).", "Together these used 1.7 vCPU-hours."]}}